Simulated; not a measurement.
{"formula": "Y2ScAl6", "space_group": "P6/mmm", "property": "optical response and colour of a metal", "method": {"name": "r²SCAN", "program": "dft", "known_error": "In our tests on 21 metals, its reflectance near 633 nm missed the measured one by 4 percentage points in the median, but by 19 to 28 in copper, TiN and AuAl₂, and in an earlier test by 38 in VN."}, "notes": ["The spectrum is that of independent particles, without local fields or spin–orbit coupling. The free electrons' damping isn't calculated, but taken as 0.1 eV. The transitions between bands are smeared by 0.1 eV, and their lifetimes, which would smooth peaks and dips, are left out.", "A reflectance is a flat surface's at normal incidence, and the colour is that of its mirror reflection in daylight. They and ε are means over polarisations. The film is free-standing and has that mean ε, and the sunlight is AM1.5G. The sphere is far smaller than the wavelength, and a value for a range is a mean over photon energy. The dip is the lowest clear local minimum from 390 to 750 nm, and its place is only rough.", "The lowest plasmon is taken as the first energy at which ε₁ rises through zero with an ε₂ under 2, or under 5 if that zero is sharp. The strongest peak of energy loss can lie far higher. Over 8 eV ε₁ often grazes zero, so the plasmon can be many eV wide, and another zero could have counted. Its energy hasn't been tested against measurement."], "structure": {"cell": {"a": 7.81, "c": 3.426}, "sites": [["Y", "2c", "1/3", "2/3", 0], ["Sc", "1a", 0, 0, 0], ["Al", "6k", 0.3299, 0, 0.5]], "relaxed_in": "r²SCAN", "starting_structure": "a calculated one from the Alexandria database"}, "values": {"unscreened_plasma_energy_of_free_electrons_eV": 4.6, "least_unscreened_plasma_energy_over_polarisations_eV": 3.83, "polarisation_of_plasmon_and_onset": "along c", "lowest_plasmon_eV": 14.8, "interband_onset_eV": null, "reflectance_percent": {"450 nm": 53, "550 nm": 49, "633 nm": 52, "650 nm": 53}, "permittivity_at_633_nm": {"ε1": 3.3, "ε2": 20}, "dip_in_reflectance": {"wavelength_nm": 540, "reflectance_percent": 49}, "interband_ε2": {"0.5 eV": 17, "0.75 eV": 23, "1 eV": 26, "1.25 eV": 25, "1.5 eV": 23, "2 eV": 20, "3 eV": 19, "5 eV": 7.0}, "colour_CIELAB": {"L*": 76, "a*": 3, "b*": -3, "C*": 4}, "sunlight_absorbed_by_an_opaque_piece_percent": 44, "daylight_through_a_10_nm_film_percent": 23, "width_of_hyperbolic_range_eV": 0.0, "absorption_of_a_small_sphere_in_water_um2_per_um3": {"400 to 700 nm": 12, "700 to 1350 nm": 5.1}, "mean_interband_ε2_from_800_to_2500_nm": 23}, "ground_state": {"method": "r²SCAN", "program": "dft", "energy_above_hull_meV_per_atom": 58, "magnetic_order": "none"}, "notes_on_the_results": {"notes": ["The free electrons' plasma energy is 4.60 eV (3.8 across c and 5.8 along c). The plasmon is given for light polarised along c, where the crystal conducts best. That polarisation's ε₁ first rises through zero at 2.10 eV, but with an ε₂ of 14 that is too damped to count as a plasmon. The lowest zero that is sharp, or has little loss, is the plasmon at 14.80 eV.", "Up to 8 eV, the mean ε₂ of the transitions between bands has a local peak of 26 at 1.0 eV. For light polarised along c, the ε₂ of the transitions between bands is already over 1 at 0.3 eV, the lowest energy that is looked at, so no onset is given. A clear window, in which it stays under 1 just above the plasmon, is looked for only where the plasmon lies under 5 eV.", "At 633 nm, by axis, ε is 6.1 + 23i across c and −2.2 + 16i along c.", "The absorption of a small sphere of it in water has no strong, clear peak between 0.5 and 5 eV, but rises to 66 μm² per μm³ by 5 eV. The sphere's plasmon needs ε₁ near −3.5 and a small ε₂.", "From 0.70 eV to 2.09 eV, ε₁ is negative for one polarisation and positive for another, and that is the widest of several such stretches. But to count as hyperbolic it has to be larger in size than ε₂ in both, and no such range is 0.05 eV wide. Within that stretch it comes nearest at 1.68 eV, where ε is 8.2 + 24i across c and −6.9 + 21i along c."]}, "run_times": {"this_property": ["r²SCAN single point with independent-particle optics (9 atoms, 468 k-points, 96 bands, k·p interpolation between the k-points): 43 s on 4 vCPUs (AMD EPYC)."]}}